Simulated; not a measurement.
{"formula": "SrCaMo2O8", "space_group": "I-4m2", "property": "orbital make-up of the electronic states", "method": {"name": "r²SCAN, with Löwdin's projections of the states", "program": "our DFT code", "known_error": "In our tests on 61 crystals, our DFT code and VASP agreed within 0.05 eV on a centre and 1 point on a share nine times in ten, but another choice of orbitals often changes a share by 10 to 60% of itself, and typically moves a centre by 0.1 eV, or by 0.3 for an early metal's d and 0.7 for a metal's p."}, "notes": ["Our DFT code projects the states on free atoms' orbitals, made orthogonal by Löwdin's method, and our own script averages over energy, so counts and shares are approximate.", "A shell's centre is the mean energy of the middle 80% of its filled states, over all its element's atoms, and its marks are the means around their 10% and 90% points. Its count includes its share of the bonds, so a formally empty shell has one too.", "What a shell has below the lowest energy that is counted, as in the 2s bands of N, O and F, is left out, so its count can be short.", "Energies are from the valence-band top, and states are counted down to −12 eV. A shell may have gaps between its marks, so its centre is a mean and needn't be a level. Weight in a distant band can pull a mark far out, and the centre too.", "The shares of the highest filled and the lowest empty state are means over any states that are degenerate with them. Those within 0.3 eV can differ, since a flatter band nearby can outweigh that state.", "The rest of the states lies in shells that aren't named, such as most elements' outer s, or in no orbital, as between the atoms. Most metals' empty p shells aren't projected on, so their neighbours' counts and shares take in part of that weight.", "The empty d shells of Sr and Ca are projected on for the shares, and not for the counts.", "The d shells of Sr and Ca are wide enough to take in part of the neighbours' states, so their weight in the filled states can be too high.", "The remaining notes are on the crystal's structure and ground state.", "In a wide-gap oxide of Ti, V, Nb, Ta, Mo or W, the gap in r²SCAN is typically 0 to 15% below the measured edge of absorption, by our tests."], "values": {"filled_shells": {"Mo 4d": {"electrons_per_atom": 3.4, "centre_eV": -3.28, "lower_mark_eV": -3.8, "upper_mark_eV": -2.6}, "O 2p": {"electrons_per_atom": 4.9, "centre_eV": -1.53, "lower_mark_eV": -3.5, "upper_mark_eV": -0.2}}, "shares_within_0.3_eV_of_the_valence_band_top_percent": {"O 2p": 98, "the rest": 1}, "shares_within_0.3_eV_of_the_conduction_band_bottom_percent": {"Mo 4d": 54, "O 2p": 26, "Sr 4d": 9, "Ca 3d": 8, "the rest": 4}, "shares_of_the_highest_filled_state_percent": {"O 2p": 99, "the rest": 1}, "shares_of_the_lowest_empty_state_percent": {"Mo 4d": 54, "O 2p": 21, "Sr 4d": 12, "Ca 3d": 10, "the rest": 3}}, "structure": {"cell": {"a": 7.53, "c": 6.707}, "sites": [["Sr", "2a", 0, 0, 0], ["Ca", "2c", 0, 0.5, 0.25], ["Mo", "2b", 0, 0, 0.5], ["Mo", "2d", 0, 0.5, 0.75], ["O", "8i", 0.187, 0, 0.6598], ["O", "8i", 0.3184, 0, 0.084]], "relaxed_in": "r²SCAN", "starting_structure": "a calculated one from the Alexandria database"}, "ground_state": {"method": "r²SCAN", "program": "our DFT code", "energy_above_hull_meV_per_atom": 51, "magnetic_order": "none"}, "run_times": {"this_property": ["Our DFT code, r²SCAN single point with density of states, 2 runs (12 atoms, 5×5×5 k-mesh, 11×11×11 k-mesh for the density of states): 17 to 19 s each on 16 vCPUs (AMD EPYC).", "Of these, the runs added for the analysis of the shells (methods run: r²SCAN) used 4.5 vCPU-minutes.", "Of these, the runs added for the analysis of the band edges (methods run: r²SCAN) used 5.1 vCPU-minutes.", "A calculation may also rest on runs that weren't added for it."]}}